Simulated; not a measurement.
{"formula": "Cd4Te3Se", "space_group": "R3m", "property": "surface energy and band edges", "of": {"face": "(1 0 -1 16)", "terminations": ["Cd4Te3Se, with Cd4Te3Se at 2.27 Å beneath it as cut", "Cd4Te3Se, with Cd4Te3Se at 2.27 Å beneath it as cut"]}, "method": {"name": "r²SCAN+rVV10 on a slab, with HSE06 for the band edges that are marked so", "program": "dft", "known_error": "In our tests on ten faces, ionisation energies were on average 0.4 eV off in HSE06 and 0.8 in r²SCAN, and up to 1.1 and 1.7 too low (MgO), and seven faces' affinities 0.3 and 0.4 eV off on average, and up to 0.9 and 1.2; the surface energy is untested."}, "notes": ["The cut breaks 5.2 Cd–Te (2.80 to 2.83 Å) and 1.7 Cd–Se (2.64 to 2.72 Å) bonds per nm², for the two new faces together.", "The slab's two sides end in the same planes, but their atoms may lie differently, so its energy and stress are their means, and any pair of numbers has one for each.", "The slab is bare and stoichiometric. A learned potential (PET-OMat) chose its cut and starting positions, from which r²SCAN+rVV10 relaxed it, with its middle held. A reconstruction may have been missed.", "The remaining notes are on the crystal's structure and ground state.", "Without spin–orbit coupling, a narrow gap in r²SCAN+rVV10 of a compound of Sb, Te, Hg or Tl can be too wide as well as too narrow.", "With spin–orbit coupling a gap in r²SCAN+rVV10 is usually too narrow, so it needn't be nearer the real one than the gap without."], "caution": "Some of these results are doubtful; see the notes after them.", "values": {"mean_surface_energy_J_per_m2": 0.38, "ionisation_energy_eV": [5.49, 5.47], "electron_affinity_eV": [4.71, 4.69], "ionisation_energy_hse06_eV": [5.71, 5.69], "electron_affinity_hse06_eV": [4.52, 4.5], "mean_tensile_surface_stress_averaged_over_directions_N_per_m": 0.3, "outer_atoms_move_out_from_slab_middle_A": [{"Cd": {"least": -0.79, "greatest": -0.5}, "Te": 0.28, "Se": -0.01}, {"Cd": -0.59, "Te": 0.29, "Se": -0.05}]}, "structure": {"cell": {"a": 4.536, "c": 44.43}, "sites": [["Cd", "3a", 0, 0, 0], ["Cd", "3a", 0, 0, 0.2473], ["Cd", "3a", 0, 0, 0.4948], ["Cd", "3a", 0, 0, 0.7424], ["Te", "3a", 0, 0, 0.184], ["Te", "3a", 0, 0, 0.4315], ["Te", "3a", 0, 0, 0.9364], ["Se", "3a", 0, 0, 0.6829]], "relaxed_in": "r²SCAN+rVV10", "starting_structure": "a calculated one from the Alexandria database", "slab": {"atoms": 64, "thickness_A": 18.1, "surface_cell": {"a": 4.54, "b": 25.66, "gamma": 90.0}}}, "ground_state": {"method": "r²SCAN+rVV10", "program": "dft", "energy_above_hull_meV_per_atom": 14, "magnetic_order": "none"}, "notes_on_the_results": {"notes": ["Relaxing moves Cd atoms by up to 1.1 Å, so the values are of a face that has rearranged, and may no longer end as it was cut.", "The values leave out spin–orbit coupling, which takes the crystal's gap from 0.78 to 0.52 eV, and can move both band edges.", "The remaining notes are on the crystal's structure and ground state.", "Another structure of this formula, one from the Materials Project in space group Pmm2, lies 6 meV per atom below the crystal."]}, "run_times": {"this_property": ["The learned potential PET-OMat, first guess at the structure, which DFT may not use (8 atoms): 10 s on 4 vCPUs (Intel Xeon).", "The learned potential PET-OMat, screening and relaxations of candidate slabs, 4 runs (at most 128 atoms): from 28 s (1 face) to 3.9 min (13 faces) on 16 vCPUs, summing to 6.7 min.", "r²SCAN+rVV10 relaxation in a fixed cell, 4 runs (cell with vacuum): from 61 s (40 atoms, 5 k-points, 4 steps) to 2.4 min (64 atoms, 6 k-points, 5 steps) on 16 vCPUs (AMD EPYC), summing to 6.6 min.", "r²SCAN+rVV10 single point, 18 runs: from 18 s (8 atoms, 210 k-points) to 13 min (64 atoms, 28 k-points, cell with vacuum) on 16 vCPUs, summing to 45 min.", "r²SCAN+rVV10 single point, 3 runs (8 atoms): from 23 s (120 k-points) to 44 s (126 k-points) on 4 vCPUs (AMD EPYC), summing to 99 s.", "r²SCAN+rVV10 single point with band energies, 2 runs (64 atoms, cell with vacuum): 4.8 min (14 k-points, bands at 13 k-points) and 5.3 min (8 k-points, bands at 17 k-points) on 16 vCPUs (AMD EPYC).", "r²SCAN+rVV10 single point with band energies (8 atoms, 100 k-points, bands at 1 k-point): 15 s on 4 vCPUs (AMD EPYC).", "HSE06 single point (8 atoms, 100 k-points): 27 s on 16 vCPUs (AMD EPYC).", "HSE06 single point (40 atoms, 6 k-points, cell with vacuum): 42 min on 32 vCPUs (Intel Xeon).", "HSE06 single point (40 atoms, 4 k-points, cell with vacuum): 65 min on 16 vCPUs (AMD EPYC).", "Together these used 58 vCPU-hours.", "These runs were for 6 cuts of its faces together."]}}